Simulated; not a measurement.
{"material": "YOs2", "structure_type": "space group P6_3/mmc", "space_group": "P6_3/mmc (194)", "method": "Plane-wave PAW DFT, on a perfect, fully ordered crystal. r²SCAN, PBEsol and RPBE each relaxed it at 0 K within its space group, and searched its primitive cell for a lower electronic or magnetic state. Each keeps its own lattice. The main method is r²SCAN, whose lattice and moments any further method takes, with no such search. Spin–orbit coupling is left out unless it's named. The linearised Boltzmann equation was solved with harmonic phonons and their couplings from density-functional perturbation theory. It leaves out thermal expansion, anharmonicity, defects, and scattering by other electrons or by spins. A mean resistivity is that of the mean conductivity. A mean free path is the Fermi surface's ρλ over the resistivity, unless it's weighted by the current.", "lab_check": "This method missed its lab check. At room temperature the main method differed from the measured phonon-limited resistivities of 10 compounds by a factor of 1.6 on average (7 too low). Studies of one compound can differ by 70%. It differed from 16 less certain values, most of which include defects' resistance, by a factor of 1.9 on average (15 too low).", "conventional_cell_by_method": {"r²SCAN": {"a_A": 5.2763, "c_A": 8.8975}, "PBEsol": {"a_A": 5.2602, "c_A": 8.784}, "RPBE": {"a_A": 5.3419, "c_A": 8.929}}, "primitive_cell_in_r²SCAN": {"vectors_A": [[5.2763, 0.0, 0.0], [-2.6382, 4.5694, 0.0], [0.0, 0.0, 8.8975]], "fractional_sites": [["Y", 0.3333, 0.6667, 0.0658], ["Y", 0.6667, 0.3333, 0.5658], ["Y", 0.6667, 0.3333, 0.9342], ["Y", 0.3333, 0.6667, 0.4342], ["Os", 0.0, 0.0, 0.0], ["Os", 0.0, 0.0, 0.5], ["Os", 0.8288, 0.6575, 0.25], ["Os", 0.3425, 0.1712, 0.25], ["Os", 0.8288, 0.1712, 0.25], ["Os", 0.1712, 0.3425, 0.75], ["Os", 0.6575, 0.8288, 0.75], ["Os", 0.1712, 0.8288, 0.75]]}, "doubts": ["Some of these results are doubtful; see the notes after them."], "by_method": {"PBEsol": {"resistivity_uohm_cm": {"295 K": {"along a": 86.4, "along c": 47.8, "mean": 68.1}, "373 K": {"along a": 107.0, "along c": 59.5, "mean": 84.5}, "673 K": {"along a": 178.0, "along c": 102.0, "mean": 142.0}}, "at_295_K": {"mean_free_path_nm": {"along a": 1.45, "along c": 1.42}, "current_weighted_mean_free_path_nm": {"along a": 1.77, "along c": 1.6}}, "on_the_0_K_Fermi_surface": {"electron_phonon_coupling": 1.16, "transport_coupling": {"along a": 1.15, "along c": 1.08}, "log_mean_phonon_meV": 11.3, "squared_plasma_energy_eV2": {"along a": 14.2, "along c": 24.9}}}, "RPBE": {"resistivity_uohm_cm": {"295 K": {"along a": 114.0, "along c": 60.8, "mean": 88.4}, "373 K": {"along a": 139.0, "along c": 74.6, "mean": 108.0}, "673 K": {"along a": 224.0, "along c": 125.0, "mean": 177.0}}, "at_295_K": {"mean_free_path_nm": {"along a": 1.17, "along c": 1.15}, "current_weighted_mean_free_path_nm": {"along a": 1.45, "along c": 1.31}}, "on_the_0_K_Fermi_surface": {"electron_phonon_coupling": 1.37, "transport_coupling": {"along a": 1.37, "along c": 1.27}, "log_mean_phonon_meV": 9.81, "squared_plasma_energy_eV2": {"along a": 12.4, "along c": 22.7}}}, "r²SCAN with spin–orbit coupling": {"resistivity_uohm_cm": {"295 K": {"along a": 157.0, "along c": 87.9, "mean": 124.0}, "373 K": {"along a": 195.0, "along c": 109.0, "mean": 154.0}, "673 K": {"along a": 311.0, "along c": 181.0, "mean": 251.0}}, "at_295_K": {"mean_free_path_nm": {"along a": 1.06, "along c": 1.02}, "current_weighted_mean_free_path_nm": {"along a": 1.21, "along c": 1.13}}, "on_the_0_K_Fermi_surface": {"electron_phonon_coupling": 1.25, "transport_coupling": {"along a": 1.21, "along c": 1.21}, "log_mean_phonon_meV": 11.1, "squared_plasma_energy_eV2": {"along a": 8.61, "along c": 15.9}}}}, "no_result_at_295_K": {"r²SCAN": "Its harmonic phonons have imaginary modes, of up to 2.7i meV, beside which the resistivity has no converged value. With any such modes left out, the bulk's mean came to 98.2 µΩ cm at 295 K, which may be far off."}, "no_result_at_373_K": {"r²SCAN": "Its harmonic phonons have imaginary modes, of up to 2.6i meV, beside which the resistivity has no converged value. With any such modes left out, the bulk's mean came to 119 µΩ cm at 373 K, which may be far off."}, "no_result_at_673_K": {"r²SCAN": "Its harmonic phonons have imaginary modes, of up to 2i meV, beside which the resistivity has no converged value. With any such modes left out, the bulk's mean came to 188 µΩ cm at 673 K, which may be far off."}, "mean_resistivity_at_295_K": {"range_across_methods_as_percent_of_their_mean": 60.0, "over_copper's_in_the_same_functional": {"PBEsol": 42.0, "RPBE": 47.4, "r²SCAN with spin–orbit coupling": 75.0}}, "notes_on_the_results": {"doubts": ["In r²SCAN, PBEsol, RPBE and r²SCAN with spin–orbit coupling the program warned that its phonons hadn't converged with their meshes.", "Its lattice has imaginary harmonic phonons at 295 K in r²SCAN, of up to 2.7i meV. Whether the real crystal keeps this structure wasn't calculated.", "By 295 K its mean free path is as short as 1 nm, or a few atomic spacings, where the Boltzmann equation is unreliable."]}, "run_times": ["r²SCAN relaxation of the crystal, with a search for lower electronic states, in the DFT code (12 atoms): 382 s on 32 vCPUs (AMD EPYC 9755).", "PBEsol relaxation of the crystal, with a search for lower electronic states, in the DFT code (12 atoms): 106 s on 32 vCPUs (AMD EPYC 9755).", "RPBE relaxation of the crystal, with a search for lower electronic states, in the DFT code (12 atoms): 68 s on 32 vCPUs (AMD EPYC).", "r²SCAN phonons and phonon-limited resistivity, in the DFT code, 2 runs (12 atoms): 1,678 to 2,077 s each on 32 vCPUs (AMD EPYC).", "PBEsol phonons and phonon-limited resistivity, in the DFT code, 2 runs (12 atoms): 1,713 to 2,006 s each on 32 vCPUs (AMD EPYC 9755, Intel Xeon).", "RPBE phonons and phonon-limited resistivity, in the DFT code, 2 runs (12 atoms): 1,755 to 2,587 s each on 32 vCPUs (AMD EPYC, AMD EPYC 9755).", "r²SCAN with spin–orbit coupling phonons and phonon-limited resistivity, in the DFT code, 2 runs (12 atoms): 11,605 to 35,475 s each on 32 vCPUs (AMD EPYC, Intel Xeon)."]}